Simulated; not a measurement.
{"formula": "Cu2GaAlS4", "space_group": "I-42m", "property": "second-order optical susceptibility", "method": {"name": "r²SCAN perturbation theory to third order, for the electrons at low frequency with the ions held", "program": "The DFT code for the response for the crystal's structure, with our own scripts for the figures over directions", "known_error": "In our tests on CdTe, ZnGeP₂, GaAs and ZnO, whose gaps in r²SCAN are under 1.5 eV, the largest entries were 1.2, 1.2, 1.35 and 3.2 times those measured with infrared light (ZnO's by Zu et al., arXiv:2304.14532), and a smaller entry was far rougher."}, "notes": ["The response has local fields but no excitons, and keeps r²SCAN's own gap, which is about 1.3 eV on its k-mesh, though a mesh can miss the band edges.", "d is half of χ⁽²⁾, in Voigt's notation with x, y and z along a, b and c. Symmetry, and Kleinman's at low frequency, gives the entries that aren't listed, and all change sign in the inverted crystal.", "A powder's d is Kurtz and Perry's root mean square over orientations, which ignores phase matching. The largest d is a size, without its sign.", "Copper's filled 3d levels lie too high in r²SCAN, which often makes the gap far too narrow, so the electrons' response may be several times too large.", "A direction in square brackets is a lattice vector's.", "The remaining notes are on the crystal's structure and ground state.", "r²SCAN puts Cu's and Ag's filled d levels too high, so such a compound's gap is typically 0.6 to 1.1 eV too narrow, and can close."], "values": {"powder_d_pm_per_V": 0.86, "largest_d_with_pump_and_harmonic_polarised_alike_pm_per_V": 1.18, "light_polarised_for_that_d": "along [221]", "d_pm_per_V": {"d14": 1.02}, "refractive_indices_for_light_polarised": {"across c": 2.539, "along c": 2.628}, "miller_ratio_pm_per_V": 0.005}, "structure": {"cell": {"a": 5.249, "c": 10.704}, "sites": [["Cu", "4d", 0, 0.5, 0.25], ["Ga", "2a", 0, 0, 0], ["Al", "2b", 0, 0, 0.5], ["S", "8i", 0.2478, 0.2478, 0.3749]], "relaxed_in": "r²SCAN", "starting_structure": "a calculated one from the Alexandria database"}, "ground_state": {"method": "r²SCAN", "program": "dft", "energy_above_hull_meV_per_atom": 13, "magnetic_order": "none"}, "notes_on_the_results": {"notes": ["Miller's ratio is the powder's d over the cube of the mean linear susceptibility. The run bounds its own numerical error at 0.01 pm/V in an entry of d, which leaves out the errors of the cutoff and the PAW data.", "The structure was relaxed with older ones.", "The remaining notes are on the crystal's structure and ground state.", "Another structure of this formula, one from the Materials Project in space group I-4, lies 11 meV per atom below the crystal."]}, "run_times": {"this_property": ["r²SCAN DFPT Raman tensors and χ⁽²⁾ with their ground state (8 atoms, 5×5×5 k-mesh, further k-points of its own for the field's response): 3.0 min on 16 vCPUs (Intel Xeon)."]}}